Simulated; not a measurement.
{"formula": "Lu3B5O12", "space_group": "Pmna", "property": "point defect", "of": {"defect": "Lu vacancy", "site": ["Lu", "8i", 0.1354, 0.0028, 0.3064]}, "method": {"name": "r²SCAN supercell at one k-point, searched from several starting structures in PBEsol, corrected for its size, and set against HSE06's band edges", "program": "VASP 6.6.1, with our DFT code for the band edges and the permittivity, and pydefect 0.10.1 for the correction"}, "notes": ["Each charge's spin was chosen at a k-point that splits degenerate levels, and in PBEsol unless another came close there, so a higher one may be the true one. Only the nearest neighbours are listed, so longer bonds may be left out.", "The remaining notes are on the crystal's structure and ground state.", "The measured crystal that matches it was made under high pressure, and may be only metastable at normal pressure.", "The gap in r²SCAN is typically 20 to 30% too narrow, by our tests."], "caution": "Some of these results are doubtful; see the notes after them.", "values": {"stable_charges": null, "transition_levels": null, "formation_energy_with_fermi_level_at_valence_band_top_eV": null, "formation_energy_with_fermi_level_in_mid_gap_eV": null}, "structure": {"cell": {"a": 12.728, "b": 4.573, "c": 12.424}, "sites": [["Lu", "4e", 0.1322, 0, 0], ["Lu", "8i", 0.1354, 0.0028, 0.3064], ["B", "4f", 0.3384, 0.5, 0], ["B", "4h", 0, 0.4575, 0.3736], ["B", "4h", 0, 0.4628, 0.1492], ["B", "8i", 0.2019, 0.4677, 0.8491], ["O", "4g", 0.25, 0.66, 0.25], ["O", "4h", 0, 0.2394, 0.6398], ["O", "4h", 0, 0.242, 0.0697], ["O", "4h", 0, 0.3043, 0.2613], ["O", "8i", 0.0949, 0.3396, 0.855], ["O", "8i", 0.0959, 0.335, 0.4257], ["O", "8i", 0.2041, 0.2215, 0.1517], ["O", "8i", 0.2331, 0.3087, 0.5644]], "relaxed_in": "r²SCAN", "starting_structure": "a measured one from the Crystallography Open Database"}, "ground_state": {"method": "r²SCAN", "program": "our DFT code", "energy_above_hull_meV_per_atom": 0, "magnetic_order": "none"}, "notes_on_the_results": {"notes": ["Charges from +3 to −3 were calculated, in a supercell of 160 atoms whose images lie 9.1 Å apart. There, at one mean-value k-point, away from Γ, VASP relaxed 73 defect structures with PBEsol, and then, with r²SCAN, the best at each charge that the defect held. A relaxation stops, often at its first step in the second functional, once it is predicted to gain under 4 meV more in the first or 8 meV in the second, and that gain is counted. One that runs out of steps may have up to 50 meV left. The size correction (after Kumagai and Oba) uses a static permittivity of 9.6 to 10.1 by axis. Of two sites it is on the one that is lowest at a charge of −3, by 1.38 eV in PBEsol. Its other charges were started only there, and on another site its levels may differ.", "The band edges are HSE06's, by our DFT code, 7.2 eV apart. Aligned by the mean electrostatic potential, HSE06's valence-band top lies 0.87 eV below r²SCAN's, and its conduction-band bottom 0.42 eV above r²SCAN's, whose gap is 5.88 eV with the supercell's settings. Unless it is said below, a deep level stays put while those edges move, so its depth changes by that edge's shift.", "The defect's levels aren't settled, since at a charge of +1 a run didn't finish or didn't settle.", "The study goes on without counting those runs of the defect, so none of the numbers below is settled. As the Fermi level rises through the gap, the defect's charge goes from +1 to 0, then −2, then −3. (+1/0) lies 0.86 eV above the valence-band top and 6.31 eV below the conduction-band bottom. (0/−2) isn't settled: at a charge of −1, a further hole may well be held like the one before it, but this method can't show by how much. The charge of 0 may not be stable at all, since the state at a charge of −1 may lie lower. (−2/−3) lies 2.78 eV above the valence-band top and 4.39 eV below the conduction-band bottom: its hole traps itself on a single O (one with 1 B and 1 Lu neighbours). That comes from the closed shell's own orbital, counted from the band edge, which avoids the self-interaction that spreads such a carrier. This level moves with that edge, so HSE06's shift is no part of its depth.", "At a charge of −3, its 8 nearest O (at first 2.16 to 2.60 Å away) move about 0.1 Å outwards. At a charge of 0, with one unpaired electron and 64% of the atoms' spin on one O, one O atom nearby moves 1.9 Å, and then has 1 O at 1.37 Å. At a charge of +1, with two unpaired electrons and 89% of the atoms' spin on two O, one O atom nearby moves 1.5 Å towards the site, and then has 1 O at 1.24 Å. At a charge of −2 the defect has the trapped hole. 81% of its orbital is on one O. The O's bond to B, of 1.33 Å, lengthens by 0.09 Å, and its bond to Lu, of 2.03 Å, lengthens by 0.20 Å.", "Formation energy, not settled: −0.04 eV with the Fermi level in mid-gap (4.13 eV at the valence-band top and −10.80 eV at the conduction-band bottom), under the conditions of growth that favour the defect most, with a chemical potential, counted from the element at 0 K, of −8.54 eV for Lu, in equilibrium with O₂ gas at 1000 K and 1 bar and solid LuB₃O₆ from the Materials Project. Under the conditions that favour it least, it costs 4.67 eV more. Where the energy is below zero, the defect would form until it had moved the Fermi level.", "At a charge of −2 the defect can capture an electron from the conduction-band bottom, which frees 4.39 eV. Its luminescence isn't settled, since its levels aren't, so these numbers are only for information. The atoms then move, by 2.3 amu^½ Å in mass-weighted distance, and give 1.20 eV to phonons, so the emission peaks at 3.18 eV. Of that relaxation, 0.29 eV is the correction for the cell's size, mostly for the ions' polarisation beyond it. The motion and its forces are only those within the cell. By the forces that set off that motion, the phonons' mean energy is 99 meV, and so the Huang–Rhys factor is 12. That makes the band 0.81 eV wide at half its height in the cold, and 0.83 eV at 300 K. The two states' parabolas cross 2.1 eV up, which is the classical barrier to capture without light. Any error in HSE06's gap passes into these energies.", "At a charge of +1 at least one starting structure didn't settle, or rearranged the whole cell, and is left out. At a charge of −1 or above, the vacancy's holes can bond the anions around it in many ways. So further starting structures brought those anions together, or moved one towards the empty site. The most promising new structures, if any, were also relaxed in r²SCAN, and count where it finds them clearly lower. A still lower one isn't ruled out.", "These further numbers aren't settled. A state at a charge of −1 isn't counted, since this method can't put a further, loosely held hole on the same footing as the trapped first one. If it is counted, then by r²SCAN's own states, at +3, +2, +1, 0, −1, −2 and −3, without the trapped one, the metastable (−1/−2) lies 1.73 eV above the valence-band top, and (0/−2) lies 1.76 eV above the valence-band top."], "on_the_method": {"known_error": "This sort of defect wasn't checked systematically, but donors' levels deeper than 0.1 eV were 0.4 eV from measured ones on average, and anion vacancies' 0.6 eV; formation energies were 0.5 eV off for Schottky and Frenkel pairs, nearly all in halides, and a like calculation of neutral oxygen vacancies was 0.8 eV off."}}, "run_times": {"this_property": ["Our DFT code, r²SCAN single point (80 atoms, 12 k-points): 9 s on 16 vCPUs (AMD EPYC).", "Our DFT code, HSE06 single point with band energies (80 atoms, 8 k-points, bands at 2 k-points): 5.3 min on 32 vCPUs (Intel Xeon).", "Our DFT code, r²SCAN single point with band energies (80 atoms, 32 k-points, bands at 4 k-points): 22 s on 16 vCPUs (AMD EPYC).", "Our DFT code, r²SCAN DFPT Γ-point phonons, permittivity and Born charges with their ground state (80 atoms, 12 k-points, further k-points of its own for the field's response): 4.2 min on 16 vCPUs (AMD EPYC).", "pydefect, finite-size charge corrections, 85 runs: 2 to 7 s each on 4 vCPUs, summing to 4.4 min.", "Its runs, timed or not, include those on the perfect crystal, and any on an element, but not those behind its hull of competing phases."]}}